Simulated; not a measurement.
{"formula": "Ga2SnBi2", "space_group": "P4/mbm", "property": "orbital make-up of the electronic states", "method": {"name": "r²SCAN+rVV10, with Löwdin's projections of the states", "program": "our DFT code", "known_error": "In our tests on 61 crystals, our DFT code and VASP agreed within 0.05 eV on a centre and 1 point on a share nine times in ten, but another choice of orbitals often changes a share by 10 to 60% of itself, and typically moves a centre by 0.1 eV, or by 0.3 for an early metal's d and 0.7 for a metal's p."}, "notes": ["Our DFT code projects the states on free atoms' orbitals, made orthogonal by Löwdin's method, and our own script averages over energy, so counts and shares are approximate.", "A shell's centre is the mean energy of the middle 80% of its filled states, over all its element's atoms, and its marks are the means around their 10% and 90% points. Its count includes its share of the bonds, so a formally empty shell has one too.", "Energies are from the Fermi level, and states are counted down to −17 eV. A shell may have gaps between its marks, so its centre is a mean and needn't be a level. Weight in a distant band can pull a mark far out, and the centre too.", "Densities of states are of both spins, and are converged to about 5%, except beside narrow peaks and in dips. Those at the Fermi level are averaged over about 0.1 eV, so beside a steep edge they take in its tail.", "The rest of the states lies in shells that aren't named, such as most elements' outer s, or in no orbital, as between the atoms.", "These states are calculated without spin–orbit coupling, which would split Bi 6p and Sn 5p."], "values": {"filled_shells": {"Ga 4s": {"electrons_per_atom": 1.5, "centre_eV": -5.16, "lower_mark_eV": -8.7, "upper_mark_eV": -1.1}, "Ga 4p": {"electrons_per_atom": 1.7, "centre_eV": null, "lower_mark_eV": null, "upper_mark_eV": -0.8}, "Sn 5s": {"electrons_per_atom": 1.7, "centre_eV": -6.64, "lower_mark_eV": -8.8, "upper_mark_eV": -2.3}, "Sn 5p": {"electrons_per_atom": 2.3, "centre_eV": -2.54, "lower_mark_eV": -8.1, "upper_mark_eV": -0.5}, "Bi 6s": {"electrons_per_atom": 1.8, "centre_eV": -10.74, "lower_mark_eV": -12.5, "upper_mark_eV": -4.5}, "Bi 6p": {"electrons_per_atom": 3.0, "centre_eV": -3.14, "lower_mark_eV": -7.4, "upper_mark_eV": -0.6}}, "states_at_the_fermi_level_per_eV_per_atom": 0.48, "mean_states_per_eV_per_atom_in_ranges_from_the_fermi_level": {"−1.5 to 0 eV": 0.47, "−0.3 to 0 eV": 0.51, "0 to 0.3 eV": 0.49, "0 to 1.5 eV": 0.47}, "shares_at_the_fermi_level_percent": {"Bi 6p": 39, "Sn 5p": 21, "Ga 4p": 19, "Ga 4s": 11, "Sn 5s": 4, "Bi 6s": 4, "the rest": 3}, "states_at_the_fermi_level_per_eV_per_atom_of_its_element": {"Ga 4s": 0.13, "Ga 4p": 0.23, "Sn 5s": 0.096, "Sn 5p": 0.5, "Bi 6s": 0.044, "Bi 6p": 0.47}}, "structure": {"cell": {"a": 8.906, "c": 3.364}, "sites": [["Ga", "4g", 0.1065, 0.6065, 0], ["Sn", "2b", 0, 0, 0.5], ["Bi", "4h", 0.3084, 0.8084, 0.5]], "relaxed_in": "r²SCAN+rVV10", "starting_structure": "a calculated one from the Alexandria database"}, "ground_state": {"method": "r²SCAN+rVV10", "program": "our DFT code", "energy_above_hull_meV_per_atom": 206, "magnetic_order": "none"}, "notes_on_the_results": {"notes": ["Part of Ga 4p lies far down, among the s bands, which pull its lower mark down to −11.7 eV, and can pull its centre too, which comes out at −4.32 eV, so neither is given as a value.", "Within 1.5 eV of the Fermi level the density of states, per eV and atom and averaged over about 0.1 eV, is highest (0.54) at −1.25 eV. Within 1.5 eV of the Fermi level it is lowest (0.39) at +0.65 eV."]}, "run_times": {"this_property": ["Our DFT code, r²SCAN+rVV10 single point with density of states (10 atoms, 176 k-points, 1,280-point k-mesh for the density of states): 27 s on 16 vCPUs (AMD EPYC)."]}}